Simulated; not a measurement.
{"formula": "GaP", "crystal": "GaP", "space_group": "F-43m", "property": "how much a point defect lowers the lattice thermal conductivity", "of": {"defect": "Cu on Ga's site", "site": "4a (0, 0, 0)", "charge": -2, "unpaired_electrons": 0, "guest's_distance_from_that_site_in_r²SCAN_Å": 0.0, "masses_amu": {"Cu": 63.5, "Ga": 69.7}, "1e20_per_cm3_as_percent_of_the_atoms": 0.2}, "series": ["Defects on Ga's site in GaP, at a charge of −2, as scatterers of heat", "Cu on Ga's site in GaP, at each charge, as a scatterer of heat", "Cu on Ga's site in different crystals, at a charge of −2, as a scatterer of heat"], "method": {"programs": "VASP 6.6.1 for the forces, phono3py 4.13 for three-phonon scattering and the Boltzmann equation, FourPhonon 1.3 for four-phonon scattering, and our own scripts for the sum over the three lowest branches, isotope scattering (by Tamura's formula), relaxations, force constants and T-matrix", "steps": ["The defect's spin and starting structure were taken from a separate search of ours in VASP, among several structures. By that search's energies in r²SCAN, set against HSE06's band edges, this is its stable charge for Fermi levels from 1.02 to 2.26 eV above the valence-band top, in a gap of 2.26 eV.", "It was relaxed in r²SCAN in supercells of 64 and 216 sites, and from r²SCAN's structure in HSE06 and in PBEsol in 64, each at that method's own lattice constants, in a uniform background charge. Since one k-point can distort a defect in the small supercell, r²SCAN relaxed it there with 4 symmetric ones, and the force that one alone then leaves was taken out of the other two methods' relaxations. Its distances and stretching constants are given for the large supercell in r²SCAN, and for the small one in the other two.", "In each of those, force constants were calculated for the guest and its first neighbours, and for any far-moved or spin-bearing atoms and their neighbours, by moves of ±0.02 Å, with symmetry used for equivalent atoms. In r²SCAN's small supercell that was done for the nearest 17 atoms, out to about the second neighbours, and every method takes the outer ones' part from there. HSE06 and PBEsol take the change from the small supercell to the large one from r²SCAN. Further out, to about 11 Å, the change in the force constants comes from the defect's strain and the pure crystal's third-order constants.", "Each phonon's rate of scattering is the T-matrix's, which holds to all orders for one defect in an endless crystal (after Mingo and others, 2010). It's averaged over the defect's orientations, multiplied by the concentration, and added to the phonon's other rates. A rate that is given for a frequency is a weighted mean over the phonons within about 12% of it, each scaled to it as the fourth power (or within about 20% and as the square, for the pure crystal's). So near a sharp resonance it can be far from the rate at that very frequency. Mass and bonds interfere, so their separate parts don't add up to the whole. A resonance here is a frequency at which one scattering channel's phase shift rises through an odd multiple of π/2, where that channel scatters as strongly as it can. It may be sharp or very broad, and is counted only if the shift goes on by at least 0.1π before it falls back. The shifts are found with the crystal's spectrum smoothed over about 0.2% of its highest frequency, so a resonance that needs a sharper feature of that spectrum, such as a flat band's edge, isn't counted. In 200 tests on coarser grids of frequencies and wavevectors, 96% gave the same result within 3%. In the others the lowest resonance moved by up to 60%, or was found on only one grid.", "The pure crystal was relaxed in each method, at 0 K and with no thermal expansion. HSE06's was relaxed in r²SCAN with the hybrid's change in the forces and stress added, as found in a supercell of 64 atoms.", "Its harmonic force constants come from moving each atom by ±0.02 Å, in r²SCAN in a supercell of 216 atoms. HSE06's and PBEsol's are those, plus the method's own difference from r²SCAN in 64 atoms. Each supercell has one k-point, away from Γ, and a cutoff of 420 eV. The host's Ga has its d shell in the PAW core. The dipoles' long-range part has VASP's Born charges in PBEsol, and the electronic permittivity in r²SCAN from our DFT code. It's multiplied by 1.02 in HSE06 and 0.89 in PBEsol, as fitted to their distant force constants.", "Its third- and fourth-order constants were fitted to the forces in small, randomly shaken supercells, in r²SCAN and in PBEsol. HSE06 has no fit of its own. It takes r²SCAN's, with the third order multiplied by 1.01, the ratio of the two methods' cubic forces in one shaken supercell.", "The conductivity is the lattice's alone, with three-phonon, four-phonon and natural isotope scattering, and is a mean over directions unless one is named. Relaxation times were summed over a mesh of 29,791 wavevectors, except in the three lowest branches, which our own script summed over 6,000 distinct ones that crowd towards Γ. There the three- and four-phonon rates are interpolated, with the three-phonon ones near Γ calculated on meshes two and four times as fine. For longer waves than were calculated, both are taken to fall as the square of the frequency. What the full solution of the Boltzmann equation adds to the relaxation times' result was taken from a mesh of 9,261 wavevectors, and the tunnelling between branches was added."], "known_error": "This method missed our pass mark against measurements at 300 K. For 11 impurities that give few free carriers, r²SCAN's added thermal resistivity is typically off by a factor of 1.6, either way, where the mark was 1.5. The worst three are off by 2.5 to 3, and the conductivity itself typically by 22%. Of 21 pairs of their samples that differ clearly, 15 are in the right order. A twelfth impurity gave no result. It's much worse for dopants that give free carriers. For five in Si, 3C-SiC and GaN, the measured added resistivity is typically four times r²SCAN's, and can be far more, probably because the carriers' own scattering is left out. So these values aren't those of a crystal with that many free carriers. The change in the force constants is cut off beyond the nearest atoms, in every method alike. Against r²SCAN's own forces for a frozen sound wave, on ten dopants, that put the bonds' part of the scattering off by about 10% in the middle of the acoustic band, and by a typical factor of 1.5 (2.7 at worst) at the lowest frequencies tested, either way. Against published calculations of 12 defects, r²SCAN's added resistivity is within 40% for nine. For three shallow dopants it's about two to four times smaller than theirs, which we haven't explained."}, "results": {"r²SCAN": {"mean_conductivity_at_300_K_without_free_carriers_W_per_m_K": {"pure": 103, "1e17 per cm³": 103, "1e18 per cm³": 102, "1e19 per cm³": 100, "1e20 per cm³": 83.5, "1e21 per cm³": 43.0}, "defects_per_cm3_that_lower_it_by": {"a tenth": 4.5e+19, "half": 6.2e+20}, "with_1e20_defects_per_cm3": {"fall_at_300_K_percent": 19, "added_thermal_resistivity_at_300_K_m_K_per_kW": 2.2, "conductivity_at_300_K_with_part_of_the_scattering_W_per_m_K": {"the change of mass alone": 101, "the change of the bonds alone": 79.6}, "other_conductivities_W_per_m_K": {"at 200 K": {"pure": 173, "with_defects": 129}, "at 400 K": {"pure": 71.1, "with_defects": 61.0}, "at 600 K": {"pure": 42.1, "with_defects": 38.3}, "with boundaries that limit free paths to 20 nm, at 300 K": {"pure": 8.03, "with_defects": 7.38}, "with boundaries that limit free paths to 100 nm, at 300 K": {"pure": 22.3, "with_defects": 19.4}, "with boundaries that limit free paths to 1000 nm, at 300 K": {"pure": 58.9, "with_defects": 48.3}}, "below_which_half_of_the_heat_is_carried_by_relaxation_times_at_300_K": {"frequency_THz": {"pure": 2.1}, "free_path_nm": {"pure": 770}}, "mean_scattering_rates_of_phonons_at_300_K_per_ns": {"0.5 THz": {"by_the_defects": 0.0027, "by_their_mass_alone": 7.2e-05, "by_their_bonds_alone": 0.0027, "in_the_pure_crystal": 0.77}, "1 THz": {"by_the_defects": 0.044, "by_their_mass_alone": 0.0013, "by_their_bonds_alone": 0.046, "in_the_pure_crystal": 5.0}, "1.5 THz": {"by_the_defects": 0.26, "by_their_mass_alone": 0.0081, "by_their_bonds_alone": 0.29, "in_the_pure_crystal": 3.6}, "2 THz": {"by_the_defects": 1.2, "by_their_mass_alone": 0.038, "by_their_bonds_alone": 1.4, "in_the_pure_crystal": 3.9}, "3 THz": {"by_the_defects": 10, "by_their_mass_alone": 0.63, "by_their_bonds_alone": 13, "in_the_pure_crystal": 28}, "4 THz": {"by_the_defects": 28, "by_their_mass_alone": 0.95, "by_their_bonds_alone": 33, "in_the_pure_crystal": 160}}}, "lowest_resonance": "none up to 4.2 THz, below which over 90% of the pure crystal's heat is carried", "the_guest's_neighbours": [{"to": "4 P", "distance_Å": 2.27, "stretching_constant_eV_per_Å2": 4.3}], "Ga's_neighbours_in_the_pure_crystal": [{"to": "4 P", "distance_Å": 2.37, "stretching_constant_eV_per_Å2": 6.4}], "principal_stiffnesses_against_moving_that_atom_alone_eV_per_Å2": {"Cu": [6.8, 6.8, 6.8], "Ga in the pure crystal": [10.9, 10.9, 10.9]}}, "HSE06": {"mean_conductivity_at_300_K_without_free_carriers_W_per_m_K": {"pure": 113, "1e17 per cm³": 113, "1e18 per cm³": 113, "1e19 per cm³": 108, "1e20 per cm³": 82.3, "1e21 per cm³": 38.8}, "defects_per_cm3_that_lower_it_by": {"a tenth": 2.5e+19, "half": 3.6e+20}, "with_1e20_defects_per_cm3": {"fall_at_300_K_percent": 27, "added_thermal_resistivity_at_300_K_m_K_per_kW": 3.3, "conductivity_at_300_K_with_part_of_the_scattering_W_per_m_K": {"the change of mass alone": 111, "the change of the bonds alone": 76.9}, "other_conductivities_W_per_m_K": {"at 200 K": {"pure": 189, "with_defects": 124}, "at 400 K": {"pure": 78.3, "with_defects": 61.3}, "at 600 K": {"pure": 46.7, "with_defects": 39.9}, "with boundaries that limit free paths to 20 nm, at 300 K": {"pure": 8.41, "with_defects": 7.38}, "with boundaries that limit free paths to 100 nm, at 300 K": {"pure": 23.6, "with_defects": 18.8}, "with boundaries that limit free paths to 1000 nm, at 300 K": {"pure": 63.2, "with_defects": 46.3}}, "below_which_half_of_the_heat_is_carried_by_relaxation_times_at_300_K": {"frequency_THz": {"pure": 2.1}, "free_path_nm": {"pure": 840}}, "mean_scattering_rates_of_phonons_at_300_K_per_ns": {"0.5 THz": {"by_the_defects": 0.0038, "by_their_mass_alone": 7e-05, "by_their_bonds_alone": 0.0038, "in_the_pure_crystal": 0.75}, "1 THz": {"by_the_defects": 0.062, "by_their_mass_alone": 0.0012, "by_their_bonds_alone": 0.064, "in_the_pure_crystal": 4.4}, "1.5 THz": {"by_the_defects": 0.37, "by_their_mass_alone": 0.0078, "by_their_bonds_alone": 0.4, "in_the_pure_crystal": 3.4}, "2 THz": {"by_the_defects": 1.7, "by_their_mass_alone": 0.036, "by_their_bonds_alone": 2.1, "in_the_pure_crystal": 3.5}, "3 THz": {"by_the_defects": 19, "by_their_mass_alone": 0.6, "by_their_bonds_alone": 27, "in_the_pure_crystal": 24}, "4 THz": {"by_the_defects": 36, "by_their_mass_alone": 0.95, "by_their_bonds_alone": 40, "in_the_pure_crystal": 120}}}, "lowest_resonance": "none up to 4.2 THz, below which over 90% of the pure crystal's heat is carried", "the_guest's_neighbours": [{"to": "4 P", "distance_Å": 2.29, "stretching_constant_eV_per_Å2": 4.1}], "Ga's_neighbours_in_the_pure_crystal": [{"to": "4 P", "distance_Å": 2.37, "stretching_constant_eV_per_Å2": 6.7}], "principal_stiffnesses_against_moving_that_atom_alone_eV_per_Å2": {"Cu": [6.4, 6.4, 6.4], "Ga in the pure crystal": [11.3, 11.3, 11.3]}}, "PBEsol": {"mean_conductivity_at_300_K_without_free_carriers_W_per_m_K": {"pure": 98.3, "1e17 per cm³": 98.3, "1e18 per cm³": 98.0, "1e19 per cm³": 95.6, "1e20 per cm³": 79.0, "1e21 per cm³": 41.1}, "defects_per_cm3_that_lower_it_by": {"a tenth": 4.2e+19, "half": 6e+20}, "with_1e20_defects_per_cm3": {"fall_at_300_K_percent": 20, "added_thermal_resistivity_at_300_K_m_K_per_kW": 2.5, "conductivity_at_300_K_with_part_of_the_scattering_W_per_m_K": {"the change of mass alone": 96.9, "the change of the bonds alone": 75.9}, "other_conductivities_W_per_m_K": {"at 200 K": {"pure": 168, "with_defects": 123}, "at 400 K": {"pure": 66.4, "with_defects": 56.7}, "at 600 K": {"pure": 38.3, "with_defects": 34.9}, "with boundaries that limit free paths to 20 nm, at 300 K": {"pure": 8.13, "with_defects": 7.45}, "with boundaries that limit free paths to 100 nm, at 300 K": {"pure": 22.0, "with_defects": 19.0}, "with boundaries that limit free paths to 1000 nm, at 300 K": {"pure": 56.3, "with_defects": 45.6}}, "below_which_half_of_the_heat_is_carried_by_relaxation_times_at_300_K": {"frequency_THz": {"pure": 2.0}, "free_path_nm": {"pure": 760}}, "mean_scattering_rates_of_phonons_at_300_K_per_ns": {"0.5 THz": {"by_the_defects": 0.0036, "by_their_mass_alone": 8.7e-05, "by_their_bonds_alone": 0.0036, "in_the_pure_crystal": 0.88}, "1 THz": {"by_the_defects": 0.061, "by_their_mass_alone": 0.0016, "by_their_bonds_alone": 0.063, "in_the_pure_crystal": 3.4}, "1.5 THz": {"by_the_defects": 0.4, "by_their_mass_alone": 0.011, "by_their_bonds_alone": 0.45, "in_the_pure_crystal": 3.5}, "2 THz": {"by_the_defects": 2.0, "by_their_mass_alone": 0.058, "by_their_bonds_alone": 2.4, "in_the_pure_crystal": 5.6}, "3 THz": {"by_the_defects": 15, "by_their_mass_alone": 0.93, "by_their_bonds_alone": 16, "in_the_pure_crystal": 32}, "4 THz": {"by_the_defects": 30, "by_their_mass_alone": 1.2, "by_their_bonds_alone": 33, "in_the_pure_crystal": 110}}}, "lowest_resonance": "none up to 4 THz, below which over 90% of the pure crystal's heat is carried", "the_guest's_neighbours": [{"to": "4 P", "distance_Å": 2.25, "stretching_constant_eV_per_Å2": 4.8}], "Ga's_neighbours_in_the_pure_crystal": [{"to": "4 P", "distance_Å": 2.37, "stretching_constant_eV_per_Å2": 6.5}], "principal_stiffnesses_against_moving_that_atom_alone_eV_per_Å2": {"Cu": [7.4, 7.4, 7.4], "Ga in the pure crystal": [10.6, 10.6, 10.6]}}}, "agreement": "At 300 K, 1e20 of these defects per cm³ lower the mean conductivity by 19% in r²SCAN, 27% in HSE06 and 20% in PBEsol. So the methods roughly agree on the added resistivity, whose largest value is 1.48 times the smallest. Beside that of the Ga that it replaces, the guest's mean stiffness is 38% lower in r²SCAN, 44% lower in HSE06 and 31% lower in PBEsol. In every method the change of the bonds alone scatters more than that of mass. None of them has a resonance in the range that was searched.", "structure": {"host": {"cell_in_Å": {"r²SCAN": {"a": 5.467}, "HSE06": {"a": 5.463}, "PBEsol": {"a": 5.474}}, "sites_in_r²SCAN": [["Ga", "4a", 0.0, 0.0, 0.0], ["P", "4c", 0.25, 0.25, 0.25]], "starting_structure": "a measured one from the Crystallography Open Database"}, "the_guest's_place_in_r²SCAN_as_fractions_of_the_cell": [0.0, 0.0, 0.0], "nearby_atoms_in_r²SCAN_in_Å_from_the_guest_with_x_along_a_and_y_in_the_plane_of_a_and_b": [["Cu", 0.0, 0.0, 0.0], ["P", 1.31, 1.31, 1.31], ["P", -1.31, -1.31, 1.31], ["P", -1.31, 1.31, -1.31], ["P", 1.31, -1.31, -1.31], ["Ga", 2.69, 2.69, 0.05], ["Ga", -2.69, -2.69, 0.05], ["Ga", -2.7, 0.05, -2.69], ["Ga", -0.05, 2.69, -2.69], ["Ga", 2.69, 0.05, 2.7], ["Ga", -0.05, -2.69, 2.69], ["Ga", 2.69, -2.7, -0.05], ["Ga", 0.05, -2.7, -2.69], ["Ga", 2.69, -0.05, -2.69], ["Ga", -2.7, 2.69, -0.05], ["Ga", -2.69, -0.05, 2.69], ["Ga", 0.05, 2.69, 2.7]]}, "notes": {"on all the methods": ["These values are for this defect alone, spread at random, with no clusters or precipitates. The higher concentrations may be far more than the crystal can dissolve.", "A charged defect comes with free carriers or with other defects that balance its charge, and their own scattering is left out, as is any heat that carriers conduct. For a shallow dopant, the free carriers can scatter more than the dopant does.", "The charge's pull on the ions is included only within the supercell. In 16 tests in r²SCAN, carrying it on to 11 Å by Coulomb's law typically raised the added resistivity by about 10% (from −4 to +21%), so it's probably a little low here, unless other charges screen that pull. The rates at the lowest frequencies typically rose by half, and at most nearly threefold, while some others fell. In 56 more tests it moved the lowest resonance by over 10% in about a tenth, and at most by a factor of two.", "Spin–orbit coupling is left out.", "In r²SCAN, the added resistivity at 1e20 per cm³ changes by under 0.1% without the finest mesh of wavevectors, by relaxation times, and by 35% if the second neighbours' own force constants come from the strain alone. So the change in the bonds reaches far, and some of it probably lies beyond the atoms that were moved.", "The pure crystal's own force constants and scattering rates were calculated once beforehand, in 113 core-hours, which the runs below leave out.", "VASP prints its BRMIX warning once in a charged cell's first, rough run, since that starts from neutral atoms' density. That one is harmless."]}, "run_times": ["r²SCAN relaxation in VASP, 2 runs (64 to 216 atoms): 511 to 1,460 s each on 32 vCPUs (Intel Xeon).", "r²SCAN relaxation in VASP (64 atoms): 203 s on 16 vCPUs (Intel Xeon).", "r²SCAN force constants in VASP (64 atoms): 751 s on 16 vCPUs (AMD EPYC).", "the change in the force constants, and the supercell's stability, 4 runs: 2 to 3 s each on 4 vCPUs (AMD EPYC).", "r²SCAN force constants in VASP, 2 runs (216 atoms): 1,655 to 2,780 s each on 32 vCPUs (AMD EPYC).", "the T-matrix, and the Boltzmann equation in phono3py, 3 runs: 265 to 330 s each on 16 vCPUs (AMD EPYC, Intel Xeon).", "the scattering's phase shifts, for any resonances, 3 runs: 90 to 102 s each on 16 vCPUs (Intel Xeon).", "HSE06 relaxation in VASP (64 atoms): 698 s on 16 vCPUs (Intel Xeon).", "HSE06 force constants in VASP (64 atoms): 1,946 s on 16 vCPUs (Intel Xeon).", "PBEsol relaxation in VASP (64 atoms): 117 s on 16 vCPUs (Intel Xeon).", "PBEsol force constants in VASP (64 atoms): 140 s on 16 vCPUs (AMD EPYC)."]}